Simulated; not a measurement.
{"material": "amorphous Al₀.₈Sm₀.₂O₁.₅ on GaN", "family": "amorphous insulators on GaN and silicon carbide", "design": {"channel": "GaN", "host": "Al", "guest": "Sm", "share": 0.2, "nitrogen": 0}, "what": "one cell of amorphous Al₀.₈Sm₀.₂O₁.₅", "formula": "Al37Sm9O69", "method": "Quenched from the melt with the learned potential PET-MAD, which also gave the vibrations, and relaxed with its cell in r²SCAN (our DFT code). The gap with vibrations is from one snapshot, so its difference from the gap at rest is noisy. A gap is at Γ. It passes over one filled level for every 20 anions, and up to as many empty ones that are spread over fewer than ten atoms. Our DFT code is version 0.2.0, and VASP is version 6.6.1, in our patched build r10. PET-MAD gives forces in two ways, as the gradient of its energy and by a quicker direct prediction, which needn't agree with it. This cell was quenched with the gradient, and the glasses in the method's own check against measurements with the direct forces. The optical permittivity is from r²SCAN in VASP.", "check_against_measurements": {"summary": "Barriers for holes were compared with 18 photoemission values from three groups, mostly of simple oxides on GaN. A change of insulator within one group's values was 0.63 eV off, against 1.03 eV for predicting no change, but among the metal oxides alone it was hardly better than predicting no change. Barriers for electrons failed the same check (1.6 eV off, no better than no change), and oxynitrides, the interface's own dipole and the other properties are unchecked.", "properties": {"barrier for holes": {"bar": "missed, with an error in a change of 0.63 eV, where 0.5 was allowed and predicting no change gives 1.03", "least_change_taken_as_resolved": "0.65 eV"}}, "failed": {"barrier for electrons": "an error in a change of 1.63 eV, against a bar of 0.50 and 1.60 for predicting no change"}}, "known_limit": "Against 12 measured cases on GaN and SiC, ten of this method's conduction edges were within about 0.8 eV, as often high as low. MgO's was about 3 eV too low, and that of an oxide of Al and Ti 1.5 eV too high. So a change in the barrier for electrons between insulators was no better than predicting none. Where our DFT code holds a lanthanide's 4f shell in the core, it uses pslibrary's PAW files with an added f projector. That projector was set by agreement with VASP, so a repeat in VASP isn't wholly independent.", "caveats": ["The learned potential treated Sm as Y. DFT has Sm with its 4f shell in the core, so the edges leave out any 4f levels.", "By our own rule, a cell is partly crystallised if its cations' strongest Bragg peak is over half a perfect crystal's. Glassy ones have 0.15 to 0.4 of it, and some lie between.", "The hybrid's gaps of these glasses can miss those of real films by about 2 eV either way. Silica's is 9.9 eV against a measured 8.9 (Afanas'ev and Stesmans, 2000), and MgO's barriers on GaN are 2.3 eV for holes and 0.1 for electrons, against a measured 1.2 and 2.8 (Supardan and colleagues, 2019)."], "quench_ps": 13.8, "partly_crystallised": false, "density_g_cm3": 3.992, "optical_permittivity_zz": 2.918, "gap_ev": {"r2scan": 4.428, "hse06": 5.464, "dielectric_dependent_pbe0": 7.099, "dielectric_dependent_pbe0_with_vibrations": 6.86}, "cations": {"Al": {"anions_around": 4.27, "median_bond_angstrom": 1.784}, "Sm": {"anions_around": 7.111, "median_bond_angstrom": 2.42}}, "largest_force_left_ev_angstrom": 0.027, "structure_from_learned_potential": {"lattice_angstrom": [[11.191, 0.0, 0.0], [0.0, 11.191, 0.0], [0.0, 0.0, 11.191]], "sites_fractional": [["Al", 0.0463, 0.9238, 0.785], ["O", 0.6962, 0.0436, 0.1767], ["O", 0.4149, 0.9598, 0.5656], ["O", 0.665, 0.3711, 0.6909], ["O", 0.4792, 0.4377, 0.4892], ["O", 0.5656, 0.8538, 0.0289], ["Al", 0.9037, 0.6829, 0.7157], ["Al", 0.2136, 0.7594, 0.4338], ["O", 0.222, 0.6434, 0.324], ["Al", 0.6835, 0.7568, 0.6098], ["O", 0.5335, 0.6314, 0.2981], ["O", 0.9781, 0.5388, 0.6821], ["Al", 0.0431, 0.6151, 0.9219], ["Sm", 0.7096, 0.6739, 0.9347], ["Sm", 0.2242, 0.0477, 0.5636], ["O", 0.4618, 0.0242, 0.8128], ["O", 0.5006, 0.2272, 0.2674], ["Sm", 0.8553, 0.1737, 0.193], ["O", 0.7378, 0.5751, 0.0951], ["O", 0.1872, 0.9204, 0.7118], ["Al", 0.0271, 0.9184, 0.3285], ["Al", 0.5218, 0.966, 0.6795], ["O", 0.8298, 0.8384, 0.0334], ["O", 0.5541, 0.8133, 0.694], ["Al", 0.5649, 0.4055, 0.8165], ["Al", 0.4447, 0.7526, 0.0029], ["O", 0.0346, 0.2581, 0.1298], ["O", 0.3581, 0.488, 0.2393], ["O", 0.975, 0.7706, 0.3546], ["O", 0.0394, 0.915, 0.1695], ["O", 0.9158, 0.009, 0.7576], ["O", 0.5134, 0.6674, 0.8915], ["O", 0.6733, 0.0214, 0.6675], ["O", 0.2896, 0.2106, 0.7429], ["Al", 0.6844, 0.1972, 0.668], ["Al", 0.76, 0.1407, 0.9442], ["O", 0.7105, 0.8067, 0.2219], ["O", 0.178, 0.6694, 0.8564], ["O", 0.0431, 0.6885, 0.0581], ["Al", 0.5198, 0.2407, 0.0454], ["Al", 0.3613, 0.4374, 0.0817], ["O", 0.7011, 0.4302, 0.4551], ["Al", 0.7116, 0.4144, 0.0644], ["O", 0.4517, 0.4906, 0.7435], ["O", 0.3256, 0.19, 0.4716], ["O", 0.1504, 0.3719, 0.293], ["Al", 0.1903, 0.757, 0.7137], ["Al", 0.6099, 0.4663, 0.5736], ["O", 0.9633, 0.4933, 0.204], ["O", 0.1584, 0.9089, 0.4219], ["Al", 0.4769, 0.889, 0.4403], ["Al", 0.4357, 0.1751, 0.7834], ["Al", 0.9268, 0.1532, 0.4677], ["Al", 0.4939, 0.6667, 0.7301], ["O", 0.1615, 0.6894, 0.5676], ["Al", 0.6588, 0.7179, 0.3348], ["O", 0.7851, 0.6284, 0.3513], ["O", 0.5172, 0.3974, 0.0923], ["Al", 0.3781, 0.1419, 0.3308], ["Al", 0.0065, 0.424, 0.336], ["Al", 0.9349, 0.1619, 0.705], ["O", 0.8545, 0.3628, 0.0109], ["Al", 0.1812, 0.2504, 0.1874], ["O", 0.6186, 0.6117, 0.6374], ["O", 0.4622, 0.0993, 0.0503], ["O", 0.022, 0.7789, 0.7374], ["O", 0.8861, 0.0845, 0.0249], ["O", 0.7254, 0.1716, 0.3703], ["O", 0.9451, 0.0523, 0.3495], ["O", 0.3501, 0.8715, 0.9615], ["O", 0.4915, 0.281, 0.886], ["O", 0.0686, 0.9261, 0.9379], ["O", 0.618, 0.8084, 0.4638], ["O", 0.9239, 0.2944, 0.3785], ["O", 0.3704, 0.7852, 0.389], ["O", 0.7835, 0.2048, 0.8017], ["Al", 0.7669, 0.3225, 0.3763], ["O", 0.2075, 0.4612, 0.72], ["Sm", 0.1856, 0.8167, 0.0589], ["Al", 0.9863, 0.4011, 0.08], ["Sm", 0.3464, 0.346, 0.5919], ["O", 0.0556, 0.4595, 0.9504], ["O", 0.4887, 0.015, 0.3434], ["Sm", 0.8809, 0.6859, 0.1804], ["Sm", 0.5489, 0.4314, 0.3013], ["O", 0.5235, 0.1984, 0.6567], ["O", 0.8257, 0.1978, 0.5848], ["O", 0.696, 0.0009, 0.9121], ["O", 0.3579, 0.7051, 0.1225], ["O", 0.2483, 0.128, 0.249], ["O", 0.0386, 0.1279, 0.578], ["O", 0.7319, 0.3593, 0.2258], ["O", 0.7707, 0.793, 0.7585], ["Al", 0.3008, 0.5601, 0.8062], ["Al", 0.9513, 0.9428, 0.039], ["O", 0.3404, 0.6896, 0.7157], ["O", 0.8356, 0.7093, 0.5719], ["Sm", 0.1838, 0.3268, 0.8704], ["O", 0.3159, 0.4913, 0.9448], ["Al", 0.6069, 0.107, 0.2884], ["O", 0.6773, 0.2384, 0.0354], ["Al", 0.2392, 0.4879, 0.3454], ["Al", 0.9063, 0.6588, 0.4427], ["Al", 0.1108, 0.5308, 0.5899], ["Al", 0.6973, 0.9058, 0.1026], ["O", 0.2699, 0.3089, 0.0709], ["O", 0.0052, 0.5322, 0.45], ["O", 0.6772, 0.467, 0.9046], ["O", 0.0118, 0.2692, 0.7891], ["Al", 0.3812, 0.6668, 0.2724], ["Sm", 0.8703, 0.4091, 0.8168], ["O", 0.2217, 0.4594, 0.4959], ["Al", 0.7644, 0.9512, 0.7784], ["Al", 0.471, 0.976, 0.9631], ["O", 0.8885, 0.6166, 0.8672]]}, "structure_after_r2scan": {"lattice_angstrom": [[11.317, 0.125, -0.066], [0.125, 11.155, -0.042], [-0.066, -0.042, 11.389]], "sites_fractional": [["Al", 0.045, 0.9215, 0.7884], ["O", 0.6902, 0.046, 0.1799], ["O", 0.4197, 0.9576, 0.5679], ["O", 0.6619, 0.3695, 0.6891], ["O", 0.4843, 0.4448, 0.492], ["O", 0.5637, 0.8615, 0.0289], ["Al", 0.9077, 0.6829, 0.7131], ["Al", 0.2158, 0.7607, 0.436], ["O", 0.2208, 0.6505, 0.321], ["Al", 0.6833, 0.7518, 0.6135], ["O", 0.5313, 0.6349, 0.2988], ["O", 0.9846, 0.5399, 0.6775], ["Al", 0.0459, 0.6137, 0.9223], ["Sm", 0.7093, 0.6816, 0.9327], ["Sm", 0.2236, 0.0501, 0.5712], ["O", 0.4657, 0.0229, 0.8108], ["O", 0.4992, 0.2256, 0.2837], ["Sm", 0.8575, 0.1722, 0.1929], ["O", 0.7391, 0.5729, 0.0923], ["O", 0.1859, 0.9201, 0.7218], ["Al", 0.0205, 0.916, 0.3332], ["Al", 0.5265, 0.9641, 0.6798], ["O", 0.8211, 0.8398, 0.0418], ["O", 0.557, 0.8106, 0.6986], ["Al", 0.5668, 0.4087, 0.8133], ["Al", 0.4444, 0.7588, 0.0057], ["O", 0.0395, 0.2544, 0.1306], ["O", 0.3536, 0.4934, 0.2364], ["O", 0.9653, 0.7722, 0.3613], ["O", 0.025, 0.9142, 0.1743], ["O", 0.9168, 0.008, 0.7541], ["O", 0.51, 0.6729, 0.8944], ["O", 0.675, 0.0187, 0.6627], ["O", 0.293, 0.2022, 0.7354], ["Al", 0.6847, 0.1953, 0.6661], ["Al", 0.7616, 0.139, 0.938], ["O", 0.7017, 0.8063, 0.2282], ["O", 0.1745, 0.6652, 0.8519], ["O", 0.047, 0.6859, 0.0574], ["Al", 0.5243, 0.2445, 0.0282], ["Al", 0.3571, 0.438, 0.0814], ["O", 0.7048, 0.4305, 0.4564], ["Al", 0.7179, 0.4132, 0.0609], ["O", 0.4518, 0.4964, 0.7482], ["O", 0.3232, 0.1879, 0.4697], ["O", 0.1527, 0.3711, 0.2947], ["Al", 0.1889, 0.7563, 0.7149], ["Al", 0.615, 0.4671, 0.5727], ["O", 0.9652, 0.4865, 0.2033], ["O", 0.1542, 0.9072, 0.4202], ["Al", 0.478, 0.8865, 0.4436], ["Al", 0.4395, 0.1732, 0.777], ["Al", 0.9221, 0.1545, 0.4694], ["Al", 0.4922, 0.6674, 0.7343], ["O", 0.1656, 0.692, 0.5672], ["Al", 0.6567, 0.7156, 0.3383], ["O", 0.7833, 0.6249, 0.3519], ["O", 0.5094, 0.3916, 0.0909], ["Al", 0.3793, 0.1387, 0.3341], ["Al", 0.0083, 0.4211, 0.336], ["Al", 0.9329, 0.1595, 0.7026], ["O", 0.8588, 0.3597, 0.0113], ["Al", 0.1846, 0.2505, 0.188], ["O", 0.6204, 0.6086, 0.6459], ["O", 0.4591, 0.1094, 0.0399], ["O", 0.0227, 0.7803, 0.7307], ["O", 0.8839, 0.0829, 0.0215], ["O", 0.7275, 0.175, 0.3725], ["O", 0.9416, 0.0517, 0.3548], ["O", 0.3481, 0.878, 0.9647], ["O", 0.4928, 0.2836, 0.8751], ["O", 0.058, 0.9192, 0.9404], ["O", 0.6164, 0.8017, 0.469], ["O", 0.925, 0.2957, 0.3812], ["O", 0.3695, 0.7864, 0.3922], ["O", 0.7844, 0.2032, 0.7981], ["Al", 0.7697, 0.3254, 0.3733], ["O", 0.2122, 0.4611, 0.7166], ["Sm", 0.1851, 0.8212, 0.07], ["Al", 0.99, 0.3967, 0.0786], ["Sm", 0.3503, 0.3488, 0.5893], ["O", 0.0535, 0.4572, 0.9505], ["O", 0.493, 0.0111, 0.348], ["Sm", 0.8823, 0.6845, 0.1829], ["Sm", 0.5482, 0.4294, 0.3005], ["O", 0.5259, 0.1943, 0.6541], ["O", 0.8235, 0.1975, 0.5857], ["O", 0.7003, 0.0016, 0.9012], ["O", 0.3636, 0.7126, 0.1258], ["O", 0.2556, 0.1266, 0.2449], ["O", 0.0339, 0.1294, 0.5777], ["O", 0.734, 0.3577, 0.2231], ["O", 0.7761, 0.7938, 0.7536], ["Al", 0.3011, 0.5603, 0.8069], ["Al", 0.943, 0.9386, 0.0398], ["O", 0.3391, 0.6926, 0.7211], ["O", 0.832, 0.7001, 0.5729], ["Sm", 0.1884, 0.3208, 0.8702], ["O", 0.315, 0.4923, 0.9447], ["Al", 0.608, 0.1076, 0.297], ["O", 0.6792, 0.2404, 0.0267], ["Al", 0.236, 0.493, 0.3407], ["Al", 0.9021, 0.6569, 0.4439], ["Al", 0.114, 0.5342, 0.586], ["Al", 0.6897, 0.9051, 0.1135], ["O", 0.2641, 0.314, 0.0731], ["O", 0.0067, 0.533, 0.4465], ["O", 0.677, 0.465, 0.9046], ["O", 0.0132, 0.2626, 0.7871], ["Al", 0.3805, 0.6701, 0.273], ["Sm", 0.8722, 0.409, 0.8134], ["O", 0.2241, 0.4671, 0.4899], ["Al", 0.7681, 0.9519, 0.772], ["Al", 0.466, 0.9805, 0.9605], ["O", 0.8943, 0.6202, 0.8634]]}, "run_times": ["r²SCAN and HSE06 on the channel's crystal in our DFT code (4 atoms): 11 s on 16 vCPUs (Intel Xeon).", "melt and quench of the insulator on the channel with PET-MAD, 10 runs (302 atoms): 1,147 to 1,619 s each on 16 vCPUs (AMD EPYC, Intel Xeon).", "r²SCAN relaxation of the stack in our DFT code, 10 runs (392 atoms): 365 to 788 s each on 16 vCPUs (AMD EPYC, Intel Xeon).", "melt, quench and vibrations of the glass with PET-MAD, on its energy's gradient, 6 runs (115 atoms): 4,555 to 4,854 s each on 4 vCPUs (AMD EPYC).", "r²SCAN relaxation of the glass in our DFT code, 6 runs (115 atoms): 81 to 290 s each on 16 vCPUs (AMD EPYC, Intel Xeon).", "levels of the glass in our DFT code, once with HSE06 and twice with dielectric-dependent PBE0, 6 runs (115 atoms): 168 to 233 s each on 16 vCPUs (AMD EPYC)."]}